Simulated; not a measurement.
{"formula": "K3LaTe2O9", "space_group": "P6_3/mmc", "property": "relaxed structure and formation energy", "method": {"name": "r²SCAN", "program": "dft", "known_error": "On oxides and halides in our tests, it missed measured formation enthalpies by 0.07 eV per atom and volumes by 1% on average. Its competing phases and elements may have used any of our builds. Put on one zero, their energies agreed within 0.13 meV per atom in nine of ten, but about one magnetic run in fifty ended in another state."}, "notes": ["A learned potential took the relaxation's first steps, and DFT finished it. No distortion of lower symmetry was looked for, except any that an order of spins or orbitals brings, so the crystal may be unstable against one.", "The values with spin–orbit coupling rest on a further run, with no atom moved. All the others leave it out.", "The hull is built from a list of measured and predicted phases of these elements, in the same method. Most of those were relaxed by a learned potential and then loosely by DFT, which in a few left the potential's cell as it was.", "A label such as K1 counts that element's sites, in the structure's order.", "The formation energy is relative to bcc K, double hcp La, trigonal Te and O₂ molecules.", "Our list of phases has no other structure of this formula, so none was compared.", "The gap in r²SCAN is typically 20 to 30% too narrow, by our tests."], "values": {"formation_energy_eV_per_atom": -1.942, "energy_above_hull_meV_per_atom": 0, "cohesive_energy_eV_per_atom": 4.38, "band_gap_eV": 3.62, "gap_is_direct": true, "least_direct_gap_eV": 3.62, "density_g_per_cm3": 4.51, "volume_Å3_per_atom": 16.09, "magnetic_order": "none", "formation_energy_with_spin_orbit_eV_per_atom": -1.933, "band_gap_with_spin_orbit_eV": 3.63, "least_direct_gap_with_spin_orbit_eV": 3.63, "dimensions_of_bonding": 3, "is_polar": false, "nearest_neighbours_Å": {"Te–O": 1.87, "La–O": 2.37, "K–O": 2.87}, "neighbours": {"K1": "12 O (6 at 3.01 and 6 at 3.05 Å) [KO₁₂ anticuboctahedron]", "K2": "12 O (3 at 2.87, 6 at 3.06 and 3 at 3.58 Å) [KO₁₂ cuboctahedron]", "La": "6 O at 2.37 Å [LaO₆ octahedron]", "Te": "6 O (3 at 1.87 and 3 at 2.03 Å) [TeO₆ octahedron, angles 77 to 97°]", "O1": "2 Te at 2.03 Å (89° apart) and 4 K (2 at 2.87 and 2 at 3.05 Å)", "O2": "1 Te at 1.87 Å, 1 La at 2.37 Å and 4 K (1 at 3.01, 2 at 3.06 and 1 at 3.58 Å)"}, "shortest_distances_of_other_pairs_Å": {"K–Te": 3.56, "K–La": 3.78}, "lowest_mixture_of_other_formulas": [{"formula": "K2TeO4", "space_group": "C2/c", "share_of_atoms": 0.7, "formation_energy_eV_per_atom": -1.558, "structure_is_from": "our own calculations"}, {"formula": "La2TeO6", "space_group": "P2_12_12_1", "share_of_atoms": 0.3, "formation_energy_eV_per_atom": -2.741, "structure_is_from": "the Materials Project"}], "energy_above_that_mixture_meV_per_atom": -29}, "measured": ["Measured at 153 K: a = 6.059 Å and c = 15.024 Å (Zhang et al., Dalton Transactions, 2015; COD 7036070). The relaxed volume is 1.0% larger. In the measured cell, the relaxed fractional coordinates put every atom within 0.01 Å of its measured place.", "Measured: volume 15.92 Å³/atom (153 K, diffraction)."], "structure": {"cell": {"a": 6.075, "c": 15.1}, "sites": [["K", "2b", 0, 0, 0.25], ["K", "4f", "1/3", "2/3", 0.1172], ["La", "2a", 0, 0, 0], ["Te", "4f", "1/3", "2/3", 0.6561], ["O", "6h", 0.5288, 0.0576, 0.25], ["O", "12k", 0.1794, 0.3588, 0.5946]], "relaxed_in": "r²SCAN", "before_relaxation": {"source": "a measured one from the Crystallography Open Database", "space_group": "P6_3/mmc", "cell": {"a": 6.059, "c": 15.024}, "sites": [["K", "2b", 0, 0, 0.25], ["K", "4f", "1/3", "2/3", 0.1166], ["La", "2a", 0, 0, 0], ["Te", "4f", "1/3", "2/3", 0.6559], ["O", "6h", 0.5296, 0.0592, 0.25], ["O", "12k", 0.1794, 0.3588, 0.5945]]}}, "notes_on_the_results": {"notes": ["Through its 6 O, La shares corners with 6 Te. Through its 6 O, Te shares a face with 1 Te, and corners with 3 La. That count leaves out K.", "The relaxed crystal is itself among the listed phases, and the Materials Project or the COD lists a sample in its space group.", "No moments survive from a start with parallel spins.", "The band gap is direct, at Γ."]}, "run_times": {"relaxation_and_ground_state": ["r²SCAN single point, 3 runs (30 atoms): from 15 s (32 k-points) to 23 s (108 k-points) on 4 vCPUs (AMD EPYC), summing to 58 s.", "r²SCAN relaxation (30 atoms, 32 k-points, 6 steps): 12 s on 16 vCPUs (AMD EPYC).", "r²SCAN single point with band energies (30 atoms, 32 k-points, bands at 40 k-points): 16 s on 16 vCPUs (AMD EPYC).", "r²SCAN single point with band energies (30 atoms, 32 k-points, bands at 3 k-points): 16 s on 4 vCPUs (AMD EPYC).", "r²SCAN+SOC single point with band energies (30 atoms, 32 k-points, bands at 8 k-points): 24 s on 16 vCPUs (AMD EPYC).", "Together these used 19 vCPU-minutes."]}}